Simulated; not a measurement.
{"material": "amorphous Al₅₁La₃₃Ta₁₆ oxide", "nominal_atomic_percent": {"Al": 19.17, "La": 12.41, "O": 62.41, "Ta": 6.02}, "how_its_cells_were_made": "The learned potential PET-MAD-S 1.6 cooled 6 melts of about 100 atoms (starting temperature 3500 to 3800 K) at 76 to 83 K/ps, with its pressure corrected to DFT's, to 45% of their starting temperature, and then to 300 K in a few ps. VASP, in r²SCAN+rVV10 without spin, then relaxed each glass's atoms and volume at 0 K. Springs kept the hot anions from pairing. So fast a quench leaves more disorder than a real glass has, and the composition may really crystallise or unmix.", "cell": "Number 2 of 6. One cell's values scatter about the glass's.", "atoms_in_the_cell": {"Al": 20, "La": 12, "O": 63, "Ta": 6}, "structure": {"method": "A learned potential's quench, last relaxed in r²SCAN+rVV10 by our DFT code.", "cubic_cell_side_angstrom": 11.042, "positions_angstrom": {"Al": [[3.34, 3.8, 10.76], [4.84, 1.62, 5.86], [0.64, 0.92, 2.12], [5.5, 4.95, 1.25], [2.95, 10.36, 4.42], [10.63, 7.46, 9.8], [4.42, 7.01, 10.1], [6.85, 6.03, 4.74], [0.89, 4.38, 6.75], [5.78, 7.56, 6.9], [9.39, 0.24, 8.74], [0.69, 3.86, 1.4], [2.02, 6.24, 8.92], [8.35, 0.03, 2.15], [6.78, 1.95, 8.27], [1.15, 7.72, 5.86], [4.58, 4.21, 4.4], [10.53, 10.39, 0.16], [8.31, 8.32, 8.3], [10.2, 6.5, 4.79]], "La": [[6.67, 9.73, 10.68], [5.23, 1.23, 2.33], [8.35, 2.84, 10.92], [8.7, 5.02, 7.37], [10.69, 10.14, 4.45], [2.35, 9.24, 0.44], [4.67, 4.59, 7.87], [8.49, 3.63, 3.32], [5.25, 8.25, 2.49], [6.85, 9.92, 5.12], [3.2, 9.19, 7.74], [1.1, 1.89, 9.25]], "O": [[11.0, 9.15, 1.72], [1.71, 3.64, 5.36], [3.2, 0.89, 5.4], [1.95, 9.3, 5.41], [10.47, 8.11, 5.55], [1.16, 6.67, 4.43], [7.36, 8.33, 6.88], [1.08, 2.56, 2.64], [8.67, 9.53, 3.28], [6.81, 3.68, 8.29], [8.95, 0.18, 5.61], [10.86, 3.14, 7.52], [4.18, 0.29, 0.29], [1.01, 0.31, 0.55], [4.83, 7.08, 8.32], [7.68, 1.78, 1.97], [9.95, 0.91, 10.27], [8.56, 5.68, 4.89], [10.78, 0.45, 7.71], [4.65, 3.34, 5.91], [8.86, 10.07, 0.72], [1.8, 7.31, 7.39], [5.34, 1.28, 7.51], [6.23, 5.9, 6.4], [6.61, 10.45, 1.99], [4.86, 8.89, 6.17], [2.78, 7.81, 9.73], [9.87, 6.86, 3.05], [8.82, 3.06, 5.62], [8.41, 9.92, 8.92], [4.66, 3.47, 0.86], [1.49, 5.23, 2.08], [9.64, 7.25, 8.35], [10.73, 5.47, 6.16], [5.98, 1.07, 4.68], [2.73, 8.04, 2.52], [1.75, 0.21, 3.36], [0.62, 6.12, 9.89], [7.45, 7.66, 1.38], [5.05, 10.13, 8.99], [2.68, 0.22, 8.92], [4.34, 5.93, 2.13], [3.65, 5.67, 4.61], [10.0, 3.65, 1.37], [6.54, 7.64, 4.24], [8.6, 4.97, 9.91], [0.3, 1.47, 5.17], [6.22, 4.6, 3.83], [1.67, 3.32, 0.05], [2.15, 4.72, 7.89], [4.74, 8.37, 0.2], [3.67, 2.89, 3.55], [7.29, 7.59, 9.6], [5.77, 5.95, 10.8], [3.44, 5.41, 10.0], [9.53, 7.23, 0.18], [0.15, 9.15, 10.1], [4.34, 10.21, 3.45], [10.03, 0.65, 2.57], [3.7, 2.67, 9.42], [6.43, 1.33, 9.92], [8.46, 1.55, 7.98], [7.31, 4.76, 1.27]], "Ta": [[7.74, 6.29, 10.94], [2.57, 6.28, 3.14], [9.33, 8.21, 1.93], [2.04, 2.2, 4.34], [4.42, 0.78, 9.55], [9.86, 1.69, 6.37]]}}, "density": {"method": "The volume that VASP's r²SCAN+rVV10 gave after the learned potential's quench.", "known_error": "It was 4% from the measured density (root mean square) in 45 oxide glasses and dense films.", "g_per_cm3": 5.3}, "thermal_conductivity": {"method": "Calculated by the harmonic theory of Allen and Feldman, in r²SCAN+rVV10 without spin, by our plane-wave PAW DFT code. That relaxed the cell's atoms again at its volume, to 0.003 eV/Å, and found its force constants by perturbation theory, at 500 eV and Γ. They were interpolated to 4×4×4 wavevectors, with the long-ranged forces of the Born charges. A mode's diffusivity sums its couplings to the others by the heat flux, and we gave that sum's delta function a Gaussian's standard deviation of 1.2 meV, which is four spacings of the lower half of the modes. The modes have Bose–Einstein statistics, and the structure is frozen at every temperature. Anharmonicity, the long free paths of sound waves, any electrons' heat and a film's interfaces are left out.", "known_error": "It usually reads low, and it failed its check on films. For about 55 bulk oxide glasses at room temperature, it gave a median 0.8 of the measured value, and 0.65 to 1.1 for eight in ten. About a quarter of those were measured as diffusivities, which we multiplied by our own heat capacities. For 19 oxide and nitride films the median was 0.8 too, but that range was 0.5 to 1.6, and it predicted the changes between one laboratory's films no better than assuming none. In–Zn and In–Ga–Zn oxides read 0.45 to 0.75, and no oxide of Hf or Zr could be checked. Other temperatures are nearly unchecked, and the cold values can be much lower still, as Si₃N₄'s was at 100 K.", "at_300_k_w_per_m_k": 0.78, "along_x_y_and_z_at_300_k_w_per_m_k": [0.823, 0.767, 0.751], "by_temperature_w_per_m_k": {"100 K": 0.365, "150 K": 0.521, "200 K": 0.637, "250 K": 0.72, "300 K": 0.78, "400 K": 0.856, "500 K": 0.9, "600 K": 0.926}}, "dielectric_response": {"method": "Perturbation theory in r²SCAN+rVV10 by our DFT code, on a shifted 2×2×2 mesh, with the ions' part from the harmonic modes at Γ. One soft mode can dominate that part in a cell.", "known_error": "These weren't themselves checked against measurements. In 356 oxide cells both constants were a median 2% above those of a method in VASP, whose static constant erred by about 25% against measured oxides. That one was 1.6 to 1.8 times too high for five of nine films with much La or Zr, and only 0.4 to 0.6 of the four highest measured constants, those of Nb₂O₅, SrTa₂O₆, LaLuO₃ and a bismuth borate.", "electronic_dielectric_constant": 3.53, "static_dielectric_constant": 14.3, "mean_born_charges_e": {"Al": 2.8, "La": 4.07, "O": -2.17, "Ta": 5.34}}, "run_times": ["r²SCAN+rVV10 relaxation, perturbation theory with a field and Allen–Feldman sums in our DFT code (101 atoms): 903 s on 16 vCPUs (AMD EPYC)."]}